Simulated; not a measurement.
{"formula": "Ca3MgAu3", "space_group": "Cmcm", "property": "orbital make-up of the electronic states", "method": {"name": "r²SCAN, with Löwdin's projections of the states", "program": "our DFT code", "known_error": "In our tests on 61 crystals, our DFT code and VASP agreed within 0.05 eV on a centre and 1 point on a share nine times in ten, but another choice of orbitals often changes a share by 10 to 60% of itself, and typically moves a centre by 0.1 eV, or by 0.3 for an early metal's d and 0.7 for a metal's p."}, "notes": ["Our DFT code projects the states on free atoms' orbitals, made orthogonal by Löwdin's method, and our own script averages over energy, so counts and shares are approximate.", "A shell's centre is the mean energy of the middle 80% of its filled states, over all its element's atoms, and its marks are the means around their 10% and 90% points. Its count includes its share of the bonds, so a formally empty shell has one too.", "Energies are from the Fermi level, and states are counted down to −12 eV. A shell may have gaps between its marks, so its centre is a mean and needn't be a level. Weight in a distant band can pull a mark far out, and the centre too.", "Densities of states are of both spins, and are converged to about 5%, except beside narrow peaks and in dips. Those at the Fermi level are averaged over about 0.1 eV, so beside a steep edge they take in its tail.", "The empty d shell of Ca is projected on for the shares, and not for the counts.", "The d shell of Ca is wide enough to take in part of the neighbours' states, so its weight at the Fermi level can be too high.", "These states are calculated without spin–orbit coupling, which would split Au 5d."], "caution": "Some of these results are doubtful; see the notes after them.", "values": {"filled_shells": {"Au 5d": {"electrons_per_atom": 9.8, "centre_eV": -4.87, "lower_mark_eV": -5.6, "upper_mark_eV": -4.1}}, "states_at_the_fermi_level_per_eV_per_atom": 0.54, "mean_states_per_eV_per_atom_in_ranges_from_the_fermi_level": {"−1.5 to 0 eV": 0.35, "−0.3 to 0 eV": 0.47, "0 to 0.3 eV": 0.55, "0 to 1.5 eV": 0.64}, "shares_at_the_fermi_level_percent": {"Ca 3d": 39, "Au 5d": 3, "the rest": 58}, "states_at_the_fermi_level_per_eV_per_atom_of_its_element": {"Ca 3d": 0.49, "Au 5d": 0.044}}, "structure": {"cell": {"a": 4.215, "b": 10.997, "c": 14.941}, "sites": [["Ca", "4c", 0, 0.0303, 0.25], ["Ca", "8f", 0, 0.3028, 0.1056], ["Mg", "4a", 0, 0, 0], ["Au", "4c", 0, 0.7498, 0.25], ["Au", "8f", 0, 0.4077, 0.5955]], "relaxed_in": "r²SCAN", "starting_structure": "a calculated one from the Alexandria database"}, "ground_state": {"method": "r²SCAN", "program": "our DFT code", "energy_above_hull_meV_per_atom": 40, "magnetic_order": "none"}, "notes_on_the_results": {"notes": ["Within 1.5 eV of the Fermi level the density of states, per eV and atom and averaged over about 0.1 eV, is highest (0.78) at +0.95 eV. Within 1.5 eV of the Fermi level it is lowest (0.24) at the lower end of that range.", "The rest of the states lies in shells that aren't named, such as most elements' outer s, or in no orbital, as between the atoms. At the Fermi level it is so large that the named shells are a poor description. Most metals' empty p shells aren't projected on, so their neighbours' counts and shares take in part of that weight."]}, "run_times": {"this_property": ["Our DFT code, r²SCAN single point with density of states, 2 runs (14 atoms, 243 k-points, 1,445-point k-mesh for the density of states): 66 to 67 s each on 16 vCPUs (AMD EPYC).", "Of these, the runs added for the analysis of the shells (methods run: r²SCAN) used 18 vCPU-minutes.", "Of these, the runs added for the analysis of the Fermi level (methods run: r²SCAN) used 18 vCPU-minutes.", "A calculation may also rest on runs that weren't added for it."]}}